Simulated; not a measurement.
{"formula": "ZnInAsSe", "space_group": "R3m", "property": "Seebeck coefficient against doping and temperature", "of": {"carriers": "holes"}, "method": {"name": "Boltzmann equation at a constant relaxation time, on HSE06's bands with spin–orbit coupling, as our own script fitted them to its levels and r²SCAN's", "program": "The DFT code and BoltzTraP2 26.3.1", "known_error": "In our tests on 16 doped crystals with gaps under 1 eV in r²SCAN, it missed 66 measured coefficients by 20 μV/K in the median, and nine in ten by under 70."}, "notes": ["BoltzTraP2 interpolated the bands from 157 k-points that symmetry leaves distinct, and misses further points near the edges by about 2 meV.", "Each mass is that of one parabolic band with as many holes and the same conductivity or Seebeck coefficient.", "The values without an axis are for grains of all orientations side by side.", "While one sign of carrier conducts, the coefficient depends on how the relaxation time changes with energy, and not on its length. The second set of values has scattering in proportion to the density of states, which in doped crystals missed measurements by more, nearly always falling short, and sometimes had the wrong sign.", "Doping only moves the Fermi level in the static crystal's bands, which is crude at 10²¹ per cm³. Phonon drag and polarons are left out, and whether the crystal can be so doped or so heated isn't calculated."], "caution": "Some of these results are doubtful; see the notes after them.", "values": {"net_doping_per_cm3": [1e+18, 1e+19, 1e+20, 1e+21], "seebeck_coefficient_microvolt_per_K": {"300 K": [355, 179, 81, 31], "600 K": [493, 303, 154, 62], "900 K": [568, 386, 213, 90]}, "seebeck_coefficient_with_scattering_by_density_of_states_microvolt_per_K": {"300 K": [273, 99, 17, 14], "600 K": [387, 197, 58, 28], "900 K": [326, 269, 107, 41]}, "seebeck_coefficient_by_axis_microvolt_per_K": {"a": {"300 K": [354, 177, 80, 31], "600 K": [491, 301, 154, 61], "900 K": [570, 385, 213, 87]}, "c": {"300 K": [388, 210, 88, 36], "600 K": [516, 324, 158, 76], "900 K": [532, 400, 222, 122]}}, "conductivity_over_relaxation_time_1e18_per_ohm_m_s": {"300 K": [0.1, 0.88, 5.6, 38], "600 K": [0.068, 0.65, 5.2, 38], "900 K": [0.055, 0.54, 4.8, 37]}, "conductivity_over_relaxation_time_by_axis_1e18_per_ohm_m_s": {"a": {"300 K": [0.14, 1.3, 7.9, 53], "600 K": [0.097, 0.92, 7.4, 53], "900 K": [0.078, 0.76, 6.7, 51]}, "c": {"300 K": [0.013, 0.13, 1.1, 7.1], "600 K": [0.012, 0.11, 1.0, 7.3], "900 K": [0.011, 0.1, 0.94, 7.8]}}, "undoped_seebeck_coefficient_microvolt_per_K": {"600 K": -473, "900 K": -337}, "undoped_seebeck_coefficient_with_scattering_by_density_of_states_microvolt_per_K": {"600 K": -753, "900 K": -509}, "undoped_seebeck_coefficient_by_axis_microvolt_per_K": {"a": {"600 K": -370, "900 K": -264}, "c": {"600 K": -772, "900 K": -539}}, "undoped_conductivity_over_relaxation_time_1e18_per_ohm_m_s": {"600 K": 0.00039, "900 K": 0.014}, "undoped_conductivity_over_relaxation_time_by_axis_1e18_per_ohm_m_s": {"a": {"600 K": 0.00043, "900 K": 0.015}, "c": {"600 K": 0.0003, "900 K": 0.011}}, "undoped_carriers_of_each_sign_per_cm3": {"600 K": 1100000000000000.0, "900 K": 4.5e+16}, "fermi_level_below_the_valence_band_top_eV": {"300 K": [-0.04, 0.03, 0.15, 0.42], "600 K": [-0.16, -0.04, 0.12, 0.41], "900 K": [-0.31, -0.13, 0.07, 0.4]}, "conductivity_mass_in_electron_masses": {"300 K": [0.28, 0.32, 0.5, 0.74], "600 K": [0.41, 0.43, 0.54, 0.75], "900 K": [0.52, 0.52, 0.59, 0.76]}, "seebeck_mass_in_electron_masses": {"300 K": [0.34, 0.37, 0.61, 1.0], "600 K": [0.5, 0.52, 0.69, 1.1], "900 K": [0.66, 0.67, 0.77, 1.1]}, "highest_power_factor_over_relaxation_time_1e10_W_per_m_K2_s": {"300 K": 4.6, "600 K": 15, "900 K": 30}, "doping_at_that_power_factor_per_cm3": {"300 K": 3e+20, "600 K": 4e+20, "900 K": 7e+20}, "seebeck_coefficient_at_that_power_factor_microvolt_per_K": {"300 K": 58, "600 K": 93, "900 K": 109}, "with_a_coefficient_of_at_least_100_microvolt_per_K": {"highest_power_factor_over_relaxation_time_1e10_W_per_m_K2_s": {"300 K": 3.3, "600 K": 15}, "doping_at_that_power_factor_per_cm3": {"300 K": 5e+19, "600 K": 3e+20}, "seebeck_coefficient_at_that_power_factor_microvolt_per_K": {"300 K": 101, "600 K": 101}}, "gap_of_these_bands_eV": 0.9}, "structure": {"cell": {"a": 4.174, "c": 20.265}, "sites": [["Zn", "3a", 0, 0, 0], ["In", "3a", 0, 0, 0.4972], ["As", "3a", 0, 0, 0.1194], ["Se", "3a", 0, 0, 0.6281]], "relaxed_in": "r²SCAN+rVV10", "starting_structure": "a calculated one from the Alexandria database"}, "ground_state": {"method": "r²SCAN+rVV10", "program": "dft", "energy_above_hull_meV_per_atom": 49, "magnetic_order": "none"}, "notes_on_the_results": {"notes": ["The bands are r²SCAN's, corrected by a fit to HSE06's own levels at 58 k-points. Near the edges the fit misses a point that is left out of it by about 1 meV, on average.", "The bands have a gap of 0.90 eV, against a gap of 0.54 eV in r²SCAN with spin–orbit coupling.", "Within 0.3 eV of their top, the valence bands have maxima at Γ (one valley) and at Γ (one valley, 0.21 eV lower).", "The undoped crystal's own electrons and holes change the coefficient by 10 μV/K or more up to 10¹⁸ per cm³ at 900 K, and the second set's often at heavier doping and lower temperature too. Those values hang on the gap, and on giving electrons and holes the same relaxation time.", "The undoped values hang on the gap, and the coefficient above all on the assumption that electrons and holes have the same relaxation time. At 600 and 900 K they hold only for a perfect crystal, since a real one's defects can outnumber so few carriers. At 300 K the gap is too wide for the sums to give them.", "The highest power factor is sought among the dopings of 10¹⁷ to 10²¹ per cm³ that give the coefficient the carriers' own sign, and leave the Fermi level within 0.5 eV of the gap. At 300 and 600 K its coefficient is under 100 μV/K in size, so the carriers' own conduction of heat would leave a poor thermoelectric.", "The remaining notes are on the crystal's structure and ground state.", "At its size, the gap in r²SCAN+rVV10 is typically 20 to 40% too narrow, by our tests, and can be under half the real one."]}, "run_times": {"this_property": ["r²SCAN single point, 2 runs (4 atoms): 3 s (108 k-points) and 7 s (392 k-points) on 4 vCPUs.", "r²SCAN single point with band energies, 4 runs (4 atoms, 256 k-points): from 4 s (bands at 12 k-points) to 13 s (bands at 19 k-points) on 4 vCPUs, summing to 38 s.", "r²SCAN+SOC single point with band energies, 7 runs (4 atoms, 196 k-points): from 12 s (bands at 4 k-points) to 29 s (bands at 56 k-points) on 4 vCPUs (AMD EPYC), summing to 2.1 min.", "Gaussian-process model of a hybrid's correction to the bands, 3 runs: 1 to 2 s each on 4 vCPUs (AMD EPYC), summing to 4 s.", "HSE06+SOC single point with band energies, 2 runs (4 atoms, 64 k-points, light settings): 73 s (bands at 20 k-points) and 82 s (bands at 28 k-points) on 16 vCPUs (AMD EPYC).", "BoltzTraP2, band interpolation and Boltzmann transport (4 atoms, 8 bands, 157 irreducible k-points): 15 s on 4 vCPUs (AMD EPYC).", "BoltzTraP2, band interpolation and search for valleys (4 atoms, 8 bands, 157 irreducible k-points): 17 s on 4 vCPUs (AMD EPYC).", "Together these used 56 vCPU-minutes."]}}